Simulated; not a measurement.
{"formula": "TiWFe4", "space_group": "F-43m", "property": "optical response and colour of a metal", "method": {"name": "r²SCAN", "program": "dft", "known_error": "In our tests on 21 metals, its reflectance near 633 nm missed the measured one by 4 percentage points in the median, but by 19 to 28 in copper, TiN and AuAl₂, and in an earlier test by 38 in VN."}, "notes": ["The spectrum is that of independent particles, without local fields or spin–orbit coupling. The free electrons' damping isn't calculated, but taken as 0.1 eV. The transitions between bands are smeared by 0.1 eV, and their lifetimes, which would smooth peaks and dips, are left out.", "A reflectance is a flat surface's at normal incidence, and the colour is that of its mirror reflection in daylight. They and ε are means over polarisations. The film is free-standing and has that mean ε, and the sunlight is AM1.5G. The sphere is far smaller than the wavelength, and a value for a range is a mean over photon energy.", "These are the figures of the magnetic order that is given, and can change much with that order. The plasma energy and colour can be far off if the moments are false.", "The lowest plasmon is taken as the first energy at which ε₁ rises through zero with an ε₂ under 2, or under 5 if that zero is sharp. The strongest peak of energy loss can lie far higher. Over 8 eV ε₁ often grazes zero, so the plasmon can be many eV wide, and another zero could have counted. Its energy hasn't been tested against measurement.", "The remaining notes are on the crystal's structure and ground state.", "r²SCAN puts the magnetic metals Cr, Fe and Co too low in energy beside many of their compounds, so one that has been made can seem unstable, most of all where that element is among its competing phases.", "r²SCAN can give a metal moments that are too large, or that the real one lacks, and can choose the wrong order."], "values": {"unscreened_plasma_energy_of_free_electrons_eV": 3.62, "lowest_plasmon_eV": 9.64, "interband_onset_eV": null, "reflectance_percent": {"450 nm": 57, "550 nm": 61, "633 nm": 61, "650 nm": 60}, "permittivity_at_633_nm": {"ε1": 2.4, "ε2": 34}, "interband_ε2": {"0.5 eV": 50, "0.75 eV": 58, "1 eV": 56, "1.25 eV": 41, "1.5 eV": 31, "2 eV": 33, "3 eV": 20, "5 eV": 10}, "colour_CIELAB": {"L*": 82, "a*": -1, "b*": 3, "C*": 3}, "sunlight_absorbed_by_an_opaque_piece_percent": 39, "daylight_through_a_10_nm_film_percent": 14, "absorption_of_a_small_sphere_in_water_um2_per_um3": {"400 to 700 nm": 11, "700 to 1350 nm": 3.7}, "mean_interband_ε2_from_800_to_2500_nm": 49}, "structure": {"cell": {"a": 6.77}, "sites": [["Ti", "4a", 0, 0, 0], ["W", "4c", 0.25, 0.25, 0.25], ["Fe", "16e", 0.6247, 0.6247, 0.6247]], "relaxed_in": "r²SCAN", "starting_structure": "a calculated one from the Alexandria database"}, "ground_state": {"method": "r²SCAN", "program": "dft", "energy_above_hull_meV_per_atom": 133, "magnetic_order": "ferromagnetic"}, "notes_on_the_results": {"notes": ["The mean ε₁ first rises through zero at 0.46 eV, but with an ε₂ of 60 that is too damped to count as a plasmon. The lowest zero that is sharp, or has little loss, is the plasmon at 9.64 eV.", "Up to 8 eV, the mean ε₂ of the transitions between bands has a local peak of 62 at 0.7 eV. It is already over 1 at 0.3 eV, the lowest energy that is looked at, so no onset is given. A clear window, in which it stays under 1 just above the plasmon, is looked for only where the plasmon lies under 5 eV.", "The absorption of a small sphere of it in water has no strong, clear peak between 0.5 and 5 eV, but rises to 43 μm² per μm³ by 5 eV. The sphere's plasmon needs ε₁ near −3.5 and a small ε₂."]}, "run_times": {"this_property": ["r²SCAN single point with independent-particle optics (6 atoms, 12×12×12 k-mesh, 107 bands, k·p interpolation between the k-points, spin-polarised): 2.2 min on 4 vCPUs (AMD EPYC)."]}}